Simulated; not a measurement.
{"series": "H2* → 2 H* on NiAl(110)", "what_changes": "the layer that covers the face", "about": "These values are gathered from the members' own records, and the series may have further members that aren't given here. A pair of members is compared in the methods that have both. The methods disagree on it if two put it in opposite orders, each by more than any stated margin, and it's otherwise too close to tell if one is within that margin. Signs are counted likewise. A percentage is null where the mean size is within the margin. Agreement between methods doesn't show that they're right.", "quantities": [{"quantity": "the top above the free molecule, in eV", "methods_and_checks": ["Plane-wave PAW DFT. rev-vdW-DF2 made the structures and vibrations, from starts that learned potentials proposed, and r²SCAN+rVV10, optB88-vdW and RPBE are single points on those structures. optB88-vdW is close kin to rev-vdW-DF2, so their agreement shows little. RPBE has no dispersion, so it binds large fragments too weakly, to the slab and to each other. A star marks what is adsorbed. Energies are electronic, with no zero-point energy unless they say so. PET-MAD ran with D3 dispersion. A covered cell keeps its whole layer, and no barrier to getting through that is counted. Against 15 barriers of small molecules on Ru, Rh, Ir and NiAl, derived from measurements (three are those of functionals that match molecular beams, one of them RPBE), the mean absolute error was 0.41 eV (46% of the mean size) in rev-vdW-DF2, 0.50 (55%) in r²SCAN+rVV10, 0.35 (39%) in optB88-vdW and 0.16 (18%) in RPBE. On average rev-vdW-DF2 put the 7 from the gas 0.56 eV (77%) too low, the 5 splittings on the surface 0.29 eV (31%) too low and the 3 recombinations 0.28 eV (22%) too high. In rev-vdW-DF2, 29 differences between them of over 0.2 eV (0.87 on average) were 58% off, and 86% had the right sign. So rev-vdW-DF2 missed our pass mark (0.2 eV and 25%, with differences under 50% off and 85% right in sign). RPBE met it. Trends between faces are barely tested. No measured case had a halogen, a precursor or a large ligand, or was on Mo or a silicide. That check is of clean faces. Among spectators only two values were checked, water's binding among O on Ru and CO's barrier to burning among O on Rh (with 0.44 of a layer, against the measured 0.5), and the mean absolute error was 0.18 eV (20% of the mean size) in rev-vdW-DF2, 0.33 (37%) in r²SCAN+rVV10, 0.18 (21%) in optB88-vdW and 0.27 (30%) in RPBE. These are too few for a pass."], "members": [{"member": "none", "rev-vdW-DF2": 0.17, "r²SCAN+rVV10": -0.03, "optB88-vdW": 0.28, "RPBE": 0.39}, {"member": "N(CH3)2*, 4 in the cell, or 4.3 a nm²", "note": "Its own record lists doubts.", "rev-vdW-DF2": 0.23, "r²SCAN+rVV10": -0.01, "optB88-vdW": 0.35, "RPBE": 0.61}, {"member": "Al(CH3)*, 7 in the cell, or 7.5 a nm²", "note": "Its own record lists doubts. ", "rev-vdW-DF2": 1.34, "r²SCAN+rVV10": 1.28, "optB88-vdW": 1.45, "RPBE": 1.6}, {"member": "Cl*, 7 in the cell, or 7.5 a nm²", "rev-vdW-DF2": -0.11, "r²SCAN+rVV10": -0.35, "optB88-vdW": 0.0, "RPBE": 0.15}, {"member": "I*, 7 in the cell, or 7.5 a nm²", "note": "Its own record lists doubts.", "rev-vdW-DF2": 0.52, "r²SCAN+rVV10": 0.42, "optB88-vdW": 0.59, "RPBE": 0.79}, {"member": "CH3*, 8 in the cell, or 8.5 a nm²", "note": "The reactants are still whole on both sides of this saddle, so it only changes how they're bound.", "rev-vdW-DF2": 0.84, "r²SCAN+rVV10": 0.84, "optB88-vdW": 0.86, "RPBE": 1.19}, {"member": "Cl*, 8 in the cell, or 8.5 a nm²", "rev-vdW-DF2": 0.68, "r²SCAN+rVV10": 0.58, "optB88-vdW": 0.75, "RPBE": 0.96}, {"member": "O*, 8 in the cell, or 8.5 a nm²", "note": "Its own record lists doubts.", "rev-vdW-DF2": 0.33, "r²SCAN+rVV10": 0.1, "optB88-vdW": 0.45, "RPBE": 0.54}, {"member": "Al*, 12 in the cell, or 12.8 a nm²", "rev-vdW-DF2": 0.92, "r²SCAN+rVV10": 0.95, "optB88-vdW": 0.93, "RPBE": 1.05}, {"member": "H*, 14 in the cell, or 14.9 a nm²", "note": "The reactants are still whole on both sides of this saddle, so it only changes how they're bound. Its own record lists doubts.", "rev-vdW-DF2": 0.32, "r²SCAN+rVV10": 0.27, "optB88-vdW": 0.33, "RPBE": 0.46}], "agreement": {"margin": 0.05, "all methods but RPBE": {"on_each_member's_sign": {"agree": 7, "disagree": 0, "too_close_to_tell": 3}, "on_each_pair's_order": {"agree": 41, "disagree": 1, "too_close_to_tell": 3}}, "all methods": {"on_each_member's_sign": {"agree": 7, "disagree": 1, "too_close_to_tell": 2}, "on_each_pair's_order": {"agree": 39, "disagree": 4, "too_close_to_tell": 2}}, "r²SCAN+rVV10 against rev-vdW-DF2": {"on_each_member's_sign": {"agree": 8, "disagree": 0, "too_close_to_tell": 2}, "on_each_pair's_order": {"agree": 43, "disagree": 0, "too_close_to_tell": 2}, "mean_difference": -0.119, "mean_absolute_difference_as_percent_of_the_mean_size": 22.9, "mean_absolute_difference_in_changes_between_members_as_percent_of_their_mean_size": 24.0}, "optB88-vdW against rev-vdW-DF2": {"on_each_member's_sign": {"agree": 9, "disagree": 0, "too_close_to_tell": 1}, "on_each_pair's_order": {"agree": 42, "disagree": 0, "too_close_to_tell": 3}, "mean_difference": 0.075, "mean_absolute_difference_as_percent_of_the_mean_size": 13.7, "mean_absolute_difference_in_changes_between_members_as_percent_of_their_mean_size": 10.5}, "RPBE against rev-vdW-DF2": {"on_each_member's_sign": {"agree": 9, "disagree": 1}, "on_each_pair's_order": {"agree": 41, "disagree": 3, "too_close_to_tell": 1}, "mean_difference": 0.25, "mean_absolute_difference_as_percent_of_the_mean_size": 45.8, "mean_absolute_difference_in_changes_between_members_as_percent_of_their_mean_size": 18.7}}}]}